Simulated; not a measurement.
{"formula": "Rb3SmSc2Te6", "space_group": "C2/m", "property": "effective masses", "method": {"name": "r²SCAN+rVV10 without spin–orbit coupling or phonons, as the bare bands' conductivity masses, averaged over each edge's carriers at 300 K", "program": "Our DFT code and BoltzTraP2 26.3.1", "known_error": "We have no test with 4f electrons in the core, and in our tests against HSE06 with spin–orbit coupling, r²SCAN's mean masses were 8% off for the electrons of 12 semiconductors and 13% off for the holes of nine, which were mostly too light."}, "notes": ["A carrier's mass is the harmonic mean over directions.", "The distance to the next band is the least at one k-point, among the states within 0.1 eV of the edge.", "Spin–orbit coupling on its heavy atoms can change the masses markedly.", "Real 4f levels, which are left out, can lie within the gap, and then take the place of a band edge.", "Coordinates of k are in the reciprocal axes of the conventional cell.", "The remaining notes are on the crystal's structure and ground state.", "Sm is calculated as trivalent, with its 4f electrons held in the core, so their moment and levels are left out. Its PAW file is pslibrary's, regenerated with an added f projector that was set by agreement with VASP.", "Sm's empty 4f level may really lie below the conduction band, and narrow the gap.", "The ground state leaves out spin–orbit coupling, which may narrow its gap.", "The gap in r²SCAN+rVV10 is typically 20 to 30% too narrow, by our tests."], "values": {"electron_mass_mₑ": 0.65, "electron_masses_by_direction_mₑ": {"along b": 0.55, "at 3° from a": 0.56, "at 3° from the normal to the ab plane": 1.0}, "electron_density_of_states_mass_mₑ": 1.7, "effective_density_of_conduction_states_at_300_K_per_cm3": 5.3e+19, "conduction_bottom_at": "zone-boundary point k = (0, 1, 0)", "distance_to_the_next_conduction_band_eV": 0.14, "hole_mass_mₑ": 0.48, "hole_masses_by_direction_mₑ": {"along a": 0.33, "along b": 0.35, "normal to the ab plane": 2.9}, "hole_density_of_states_mass_mₑ": 0.92, "effective_density_of_valence_states_at_300_K_per_cm3": 2.2e+19, "valence_top_at": "Γ", "distance_to_the_next_valence_band_eV": 0.0}, "structure": {"cell": {"a": 7.603, "b": 13.167, "c": 8.786, "beta": 106.8}, "sites": [["Rb", "2a", 0, 0, 0], ["Rb", "4g", 0, 0.3389, 0], ["Sm", "2d", 0, 0.5, 0.5], ["Sc", "4h", 0, 0.1674, 0.5], ["Te", "4i", 0.2157, 0, 0.6943], ["Te", "8j", 0.2402, 0.3255, 0.6967]], "relaxed_in": "r²SCAN+rVV10", "starting_structure": "a calculated one from the Alexandria database"}, "ground_state": {"method": "r²SCAN+rVV10", "program": "our DFT code", "energy_above_hull_meV_per_atom": 9, "magnetic_order_without_4f_moments": "none"}, "run_times": {"this_property": ["Our DFT code, r²SCAN+rVV10 single point with band energies, 6 runs (12 atoms, 3×3×3 k-mesh): from 14 s (bands at 52 k-points) to 37 s (bands at 296 k-points) on 16 vCPUs (Intel Xeon), summing to 3.0 min.", "BoltzTraP2, band interpolation and Boltzmann transport (12 atoms, 6 bands, 651 irreducible k-points): 29 s on 4 vCPUs (Intel Xeon).", "Together these used 49 vCPU-minutes."]}}